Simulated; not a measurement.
{"film": "amorphous In–Zn oxide (In:Zn = 1:5)", "defect": "two H in an oxygen vacancy", "method": "Plane-wave PAW DFT in VASP 6.6.1, with the potentials In_d, Ga_d_GW, Zn, O and H, at 450 eV, in a periodic amorphous cell of about 72 metal atoms, made self-consistent at the one k-point (¼, ¼, ¼). Each run begins with a rough one in PBEsol, which in a charged cell gives a BRMIX warning, as it starts from neutral atoms. Every run is a single point at a structure that r²SCAN relaxed in our DFT code, in a cell that a learned potential had quenched. A defect's structure is a minimum from a search about one site. It needn't be the lowest there, nor its charge the stable one. The cell has one defect for about 100 O, and a uniform background cancels any charge. Its O are matched to the perfect film's by the least movement, which also names any vacant site, and a distance from the defect is from the nearest of that site and its H. r²SCAN and LAK are meta-GGAs, and HSE06 is a screened hybrid. A shift is a core electron's binding energy, as XPS sees it, less its element's mean in the perfect cell. An initial-state shift has no hole, and is that of the depth of r²SCAN's 1s level, for the metals too. A shift with the hole comes from the cost in total energy of taking an electron from one atom's O 1s, In 3d, Ga 2p or Zn 2p shell and out of the cell, while the valence electrons relax, without spin, and the atoms and the other core electrons are held. That cost less the 1s level's depth is set against its mean over eight O, or two atoms of that metal, drawn at random from the perfect cell, and the difference is added to the initial-state shift. A defect's cell is aligned with the perfect one on the levels of the half of the atoms that lie furthest from the defect. The atoms described are any hydroxyl's O, the nearest metal to any H on metal and, where electrons are trapped, the nearby metal or pair of metals whose spheres gain most s electrons in r²SCAN. Beside an H, those must also match the metals that hold the electrons in our DFT code. If that leaves no O or no metal, the most changed one is added, which is that within 4 Å whose 1s level the defect moves most, up or down. In, Ga and Zn count as bonded to O within 2.65, 2.35 and 2.5 Å, and to H within 2.45, 2.2 and 2.25, and H to O within 1.3.", "film's_making": "The film is modelled by 6 cubic, periodic and stoichiometric cells of 150 atoms, with no surface and no hydrogen of their own. A learned potential cooled each from a melt, at 30 K/ps from 1,900 to 700 K, at no pressure. Most compositions were cooled more slowly, but those like this one then tend to crystallise. 2 more of this film's cells were dropped for beginning to crystallise. r²SCAN relaxed the cells to zero pressure, though a cube keeps a shear stress of about 1 GPa, and aged them: it put a vacancy (neutral, and +2) or a proton at each O, or a hydride beside each metal atom, relaxed, undid that and relaxed again, and kept any form that was over 0.04 eV lower with no O–O or metal–metal bond. A wider search can still find lower ones. A sputtered or ALD film isn't made so, and its structure may differ.", "known_errors": "An initial-state shift can have the wrong sign beside a defect: in our first 450 or so defects, r²SCAN's hole added 0.4 to 1.0 eV at a hydroxyl, and took 0.3 to 1.0 eV from a metal with trapped electrons, 0.2 ± 0.1 from a hydride's metal and 0.1 ± 0.2 from an O beside a vacancy. Beside a charged defect that was alone, with no free carriers, the shifts would be roughly 0.2 eV higher for each positive charge and lower for each negative one, which can be 100% of them, and that isn't added. The few drawn atoms leave the zero of the shifts with a hole unsure by about 0.04 eV, or 8% of a shift of 0.5 eV. In five defects' cells, a cutoff of 600 eV or four k-points moved r²SCAN's shifts by at most 0.01 eV, or 2% of their mean size. Between gases, such shifts were within about 5% of those of PySCF with all electrons, though each metal had only two or three gases. No larger cell was tried, and no second code has repeated a film.", "lab_check": "Against hydroxyls' measured O 1s shifts in eight crystalline hydroxides and oxyhydroxides, r²SCAN's were 14% (0.16 eV) off on average, mostly too small, which passes our bar of 25%. LAK's and HSE06's were 12% off. In amorphous InGaZnO₄, ZnGa₂O₄ and ZnAl₂O₄, seven separations of O 1s from a metal's line, less the same in that metal's own oxide, were 92% (0.23 eV) off in r²SCAN, which misses that bar, though the sources themselves scatter by 0.1 to 0.3 eV. The shifts of metal–metal bonds in GaSe and InSe had the right sign and were 33% too small, but are too few for a test. No shift at a vacancy or a hydride was checked.", "series": "XPS shifts: pairs of H in oxygen vacancies in amorphous In–Zn oxide (In:Zn = 1:5)", "cell": {"name": "cell 5, site 147", "atoms_with_no_defect": "In12 Zn60 O78", "side_Å": 12.18, "film's_density_g/cm³": 5.92}, "charge": "+2", "hydrogen_is": "one H on metal and a hydroxyl", "metals_about_the_vacant_site_in_the_perfect_film": "In2Zn2", "atoms_within_4_Å_of_the_defect_or_described_below,_by_their_numbers_in_this_cell,_xyz_in_Å": "the vacant site: 0.10 0.31 0.21; H 149: 0.00 0.00 0.00; H 150: -1.93 1.79 1.44; O 105: -2.54 1.03 1.26; Zn 57: -0.37 0.54 -1.55; O 146: -0.93 3.22 1.85; In 3: 1.90 -1.16 0.73; Zn 54: -3.09 3.85 1.48; In 11: -1.30 -0.61 1.90; Zn 39: -3.37 1.49 -0.58; O 120: 0.71 -0.77 2.39; O 124: -3.23 2.99 3.34; Zn 70: -0.17 3.06 0.00; O 143: -1.31 0.71 3.80; In 9: -3.58 0.91 3.37; Zn 66: -1.37 2.83 3.86; O 85: 1.69 2.57 0.60; O 113: -3.06 3.48 -0.56; O 91: -1.84 -2.17 0.53; O 86: 1.01 -0.21 -2.72; O 141: 1.25 -2.58 -0.66; O 77: -2.39 0.31 -1.74; O 112: -0.47 2.47 -1.77; Zn 43: -2.60 -1.54 -1.30; O 123: 3.27 -0.26 -0.50; Zn 38: 1.03 3.05 2.37; Zn 24: 0.68 -2.15 -2.68; In 1: -0.48 -3.60 -0.23; In 0: 3.26 1.96 -0.60; O 101: -3.10 -1.39 2.97; O 99: -1.27 -2.51 -2.48; Zn 65: 0.69 0.40 3.98; O 135: -5.13 3.93 1.44; Zn 62: 3.01 -0.30 -2.58; O 139: -5.41 0.30 2.65; O 111: -5.30 1.71 -0.66", "atoms": [{"line": "O 1s of atom 105", "is": "a hydroxyl's O", "neighbours_(and_how_many_O_each_metal_has)": "Zn at 2.07 Å (4 O), In at 2.15 Å (5 O), In at 2.35 Å (6 O); H at 0.995 Å", "from_the_defect_Å": 0.99, "in_the_perfect_film": "Zn at 1.91 Å (4 O), In at 2.08 Å (6 O), In at 2.13 Å (6 O)", "moved_from_there_Å": 0.24, "initial-state_shift_in_r²SCAN_eV": 1.38, "of_which_the_change_from_the_perfect_film_eV": 1.84, "shift_with_the_hole_eV": {"r²SCAN": 1.94, "LAK": 2.13, "HSE06": 2.02}}, {"line": "Zn 2p of atom 57", "is": "the nearest metal to an H on metal", "neighbours": "O at 1.95, 1.96 and 2.04 Å; H at 1.68 Å; nearest metal Zn at 2.97 Å", "from_the_defect_Å": 1.68, "in_the_perfect_film": "O at 1.93, 1.97, 2.00 and 2.01 Å; nearest metal Zn at 2.77 Å", "moved_from_there_Å": 0.17, "initial-state_shift_in_r²SCAN_eV": 0.45, "of_which_the_change_from_the_perfect_film_eV": 0.63, "shift_with_the_hole_eV": {"r²SCAN": 0.12, "LAK": 0.11, "HSE06": 0.12}}], "other_atoms_within_4_Å": {"columns": "the atom (and its neighbours), its distance from the defect in Å, its initial-state shift in r²SCAN, and the change in that from the perfect film, in eV", "rows": ["O 146 (InZn4) 1.79 0.28 0.27", "In 3 (4 O and 1 H, was 5 O) 2.34 0.52 0.32", "Zn 54 (5 O) 2.36 -0.07 0.17", "In 11 (5 O and 1 H, was 6 O) 2.38 0.87 0.64", "Zn 39 (4 O) 2.50 0.26 0.45", "O 120 (In2Zn, was In2Zn2) 2.51 0.50 0.42", "O 124 (InZn3) 2.60 0.06 0.23", "Zn 70 (4 O) 2.61 0.22 0.23", "O 143 (In2Zn3) 2.66 0.48 0.17", "In 9 (6 O) 2.68 0.27 0.51", "Zn 66 (4 O) 2.69 0.48 0.34", "O 85 (In2Zn2) 2.79 -0.14 0.03", "O 113 (InZn3) 2.86 0.31 0.16", "O 91 (In2Zn2) 2.89 0.82 0.17", "O 86 (Zn4) 2.91 0.02 0.00", "O 141 (In3Zn) 2.95 0.41 0.08", "O 77 (Zn4) 2.97 0.43 0.11", "O 112 (InZn3) 2.99 0.06 0.28", "Zn 43 (4 O) 3.29 0.28 0.06", "O 123 (In2Zn2) 3.30 0.24 0.08", "Zn 38 (4 O) 3.35 0.12 0.03", "Zn 24 (4 O) 3.50 -0.08 0.07", "In 1 (5 O, was 4 O) 3.64 0.56 0.06", "In 0 (5 O) 3.65 0.23 -0.03", "O 101 (In2Zn3) 3.71 0.45 0.42", "O 99 (InZn4, was Zn4) 3.75 0.06 0.10", "Zn 65 (4 O) 3.81 0.12 0.15", "O 135 (Zn4) 3.85 -0.33 0.09", "Zn 62 (5 O) 3.97 -0.28 -0.01", "O 139 (InZn3) 3.97 0.19 0.27", "O 111 (Zn4) 3.98 0.12 0.06"]}, "initial-state_shifts_in_r²SCAN_of_the_cell's_76_O_other_than_a_hydroxyl's": {"mean_change_from_the_perfect_film_of_the_17_within_4_Å_eV": 0.17, "greatest_eV": {"here": 0.88, "at_the_same_sites_in_the_perfect_film": 0.9}, "number_over_+0.8_eV": {"here": 2, "at_the_same_sites_in_the_perfect_film": 1}}, "rough_addition_to_the_shifts_beside_the_defect_if_it_were_alone,_with_no_background_or_free_carriers,_as_a_point_charge_in_the_film's_calculated_static_permittivity_eV": 0.46, "mean_seconds_for_one_hole_on_16_vCPUs,_with_the_last_two_starting_from_r²SCAN's_orbitals": {"the start in PBEsol": 159, "r²SCAN": 252, "LAK": 392, "HSE06": 1806}, "run_times": ["r²SCAN ground state, with core levels and field gradients, in VASP, 2 runs (150 to 151 atoms): 380 to 381 s each on 16 vCPUs (Intel Xeon).", "single points with a core hole in r²SCAN, then LAK, then HSE06, in VASP, 2 runs (151 atoms): 2,576 to 2,644 s each on 16 vCPUs (AMD EPYC).", "LAK ground state, with core levels and field gradients, in VASP (151 atoms): 435 s on 16 vCPUs (AMD EPYC).", "HSE06 ground state, with core levels and field gradients, in VASP (151 atoms): 2,098 s on 16 vCPUs (AMD EPYC)."]}